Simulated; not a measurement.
{"formula": "Sc8Hf", "space_group": "I4/mmm", "property": "orbital make-up of the electronic states", "method": {"name": "r²SCAN, with Löwdin's projections of the states", "program": "our DFT code", "known_error": "In our tests on 61 crystals, our DFT code and VASP agreed within 0.05 eV on a centre and 1 point on a share nine times in ten, but another choice of orbitals often changes a share by 10 to 60% of itself, and typically moves a centre by 0.1 eV, or by 0.3 for an early metal's d and 0.7 for a metal's p."}, "notes": ["Our DFT code projects the states on free atoms' orbitals, made orthogonal by Löwdin's method, and our own script averages over energy, so counts and shares are approximate.", "A shell's centre is the mean energy of the middle 80% of its filled states, over all its element's atoms, and its marks are the means around their 10% and 90% points. Its count includes its share of the bonds, so a formally empty shell has one too.", "Energies are from the Fermi level, and states are counted down to −17 eV. A shell may have gaps between its marks, so its centre is a mean and needn't be a level. Weight in a distant band can pull a mark far out, and the centre too.", "Densities of states are of both spins, and are converged to about 5%, except beside narrow peaks and in dips. Those at the Fermi level are averaged over about 0.1 eV, so beside a steep edge they take in its tail.", "The rest of the states lies in shells that aren't named, such as most elements' outer s, or in no orbital, as between the atoms. Most metals' empty p shells aren't projected on, so their neighbours' counts and shares take in part of that weight.", "The d shell of Sc is wide enough to take in part of the neighbours' states, so its weight in the filled states and at the Fermi level can be too high.", "These states are calculated without spin–orbit coupling, which would split Hf 5d."], "caution": "The crystal's structure or ground state is in some doubt; see the notes after the results.", "structure": {"cell": {"a": 9.816, "c": 4.621}, "sites": [["Sc", "8h", 0.3391, 0.3391, 0], ["Sc", "8i", 0.3288, 0, 0], ["Hf", "2a", 0, 0, 0]], "relaxed_in": "r²SCAN", "starting_structure": "a calculated one from the Alexandria database"}, "values": {"filled_shells": {"Sc 3d": {"electrons_per_atom": 1.8, "centre_eV": -0.86, "lower_mark_eV": -2.1, "upper_mark_eV": -0.2}, "Hf 5d": {"electrons_per_atom": 3.3, "centre_eV": -0.89, "lower_mark_eV": -2.1, "upper_mark_eV": -0.2}}, "states_at_the_fermi_level_per_eV_per_atom": 1.3, "mean_states_per_eV_per_atom_in_ranges_from_the_fermi_level": {"−1.5 to 0 eV": 1.24, "−0.3 to 0 eV": 1.5, "0 to 0.3 eV": 1.14, "0 to 1.5 eV": 1.52}, "shares_at_the_fermi_level_percent": {"Sc 3d": 71, "Hf 5d": 11, "the rest": 18}, "states_at_the_fermi_level_per_eV_per_atom_of_its_element": {"Sc 3d": 1.04, "Hf 5d": 1.25}}, "ground_state": {"method": "r²SCAN", "program": "our DFT code", "energy_above_hull_meV_per_atom": 87, "magnetic_order": "antiferromagnetic"}, "notes_on_the_results": {"notes": ["Within 1.5 eV of the Fermi level the density of states, per eV and atom and averaged over about 0.1 eV, is highest (1.87) at −0.35 eV. Within 1.5 eV of the Fermi level it is lowest (0.82) at −1.15 eV.", "The remaining notes are on the crystal's structure and ground state.", "DFT often gives a metal weak moments that the real one lacks, so this one's may not be real."]}, "run_times": {"this_property": ["Our DFT code, r²SCAN single point with density of states, 2 runs (18 atoms, 128 k-points, 686-point k-mesh for the density of states, spin-polarised): 70 s to 1.8 min each on 16 vCPUs (AMD EPYC)."]}}